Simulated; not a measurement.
{"formula": "C20H24Cl6Sn2", "space_group": "P-1", "property": "Bader charges", "method": {"name": "r²SCAN+rVV10, with Bader's analysis of the density", "program": "our DFT code", "known_error": "In our tests on over 100 crystals, our DFT code's and VASP's mean charges of an element differed by 0.01 e in the median, and by about 0.3 e at most, in perchlorates, where our DFT code's match a calculation with all the electrons."}, "notes": ["Sites are numbered by element in the order of the structure's list, and are given only where an element's atoms differ by 0.05 e or more.", "A Bader charge is not an oxidation state: in a salt it's usually smaller, and in an alloy it also counts how the atoms share the space.", "Our own script averages the atoms' charges, and gives any maximum of the density on a bond between two like atoms of a non-metal or metalloid to those atoms.", "The values leave out spin–orbit coupling.", "The remaining notes are on the crystal's structure and ground state.", "In a crystal of molecules, the gap in r²SCAN+rVV10 was typically 35 to 45% narrower than by G₀W₀ in our tests."], "caution": "The crystal's structure or ground state is in some doubt; see the notes after the results.", "structure": {"cell": {"a": 6.505, "b": 10.471, "c": 8.864, "alpha": 89.88, "beta": 80.72, "gamma": 91.51}, "sites": [["Sn", "2i", 0.0715, 0.2826, 0.0878], ["C", "2i", 0.0264, 0.3783, 0.3039], ["C", "2i", 0.0905, 0.9603, 0.5072], ["C", "2i", 0.1723, 0.8767, 0.3909], ["C", "2i", 0.1905, 0.9664, 0.6363], ["C", "2i", 0.2194, 0.4537, 0.3322], ["C", "2i", 0.3452, 0.8044, 0.4018], ["C", "2i", 0.3631, 0.8938, 0.647], ["C", "2i", 0.3659, 0.264, 0.4588], ["C", "2i", 0.4089, 0.3731, 0.3418], ["C", "2i", 0.4445, 0.8117, 0.5296], ["H", "2i", 0.0273, 0.6953, 0.6104], ["H", "2i", 0.1029, 0.5599, 0.7072], ["H", "2i", 0.1036, 0.8684, 0.2881], ["H", "2i", 0.1375, 0.0303, 0.7295], ["H", "2i", 0.1772, 0.5047, 0.4404], ["H", "2i", 0.246, 0.1989, 0.4266], ["H", "2i", 0.2601, 0.5275, 0.2441], ["H", "2i", 0.3026, 0.3025, 0.5712], ["H", "2i", 0.4066, 0.7432, 0.3073], ["H", "2i", 0.469, 0.334, 0.2288], ["H", "2i", 0.4391, 0.9042, 0.7468], ["H", "2i", 0.4661, 0.5641, 0.629], ["Cl", "2i", 0.2292, 0.7493, 0.0205], ["Cl", "2i", 0.2438, 0.09, 0.0554], ["Cl", "2i", 0.2805, 0.4132, 0.9043]], "relaxed_in": "r²SCAN+rVV10", "starting_structure": "a measured one from the Crystallography Open Database"}, "values": {"mean_charges_e": {"Sn": 1.86, "C": -0.06, "H": 0.04, "Cl": -0.57}, "charges_of_unlike_sites_e": {"C1": -0.39, "C2": -0.03, "C3": -0.05, "C4": -0.06, "C5": 0.03, "C6": -0.05, "C7": -0.05, "C8": 0.02, "C9": 0.02, "C10": -0.02, "H1": 0.08, "H2": 0.06, "H3": 0.06, "H4": 0.05, "H5": 0.01, "H6": 0.02, "H7": 0.04, "H8": 0.01, "H9": 0.05, "H10": 0.01, "H11": 0.06, "H12": 0.0}, "mean_basin_volumes_Å3": {"Sn": 16.7, "C": 10.0, "H": 6.5, "Cl": 33.1}}, "ground_state": {"method": "r²SCAN+rVV10", "program": "our DFT code", "energy_above_hull_meV_per_atom": 88, "magnetic_order": "none"}, "notes_on_the_results": {"notes": ["The remaining notes are on the crystal's structure and ground state.", "The crystal's relaxation moved far from the starting structure.", "Its volume ends 5% smaller and its cell's b ends 18% longer than in the measured structure from which it began. The calculation leaves out thermal and zero-point expansion."]}, "run_times": {"this_property": ["Our DFT code, r²SCAN+rVV10 single point with Bader charges (52 atoms, 72 k-points): 36 s on 16 vCPUs (Intel Xeon)."]}}